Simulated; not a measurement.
{"formula": "CaMg2VF8", "space_group": "Cmmm", "property": "effective masses", "method": {"name": "r²SCAN+U without spin–orbit coupling or phonons, as the bare bands' conductivity masses, averaged over each edge's carriers at 300 K", "program": "The DFT code and BoltzTraP2 26.3.1"}, "notes": ["A carrier's mass is the harmonic mean over directions.", "The distance to the next band is the least at one k-point, among the states within 0.1 eV of the edge.", "A density-of-states mass is that of one band with both spins which would hold as many carriers.", "The moments are held in their order, which a real crystal may have lost at 300 K. Another order, even of nearly the same energy, can halve or double a heavy mass.", "Values are capped at 50 mₑ. A heavier mass is only rough, and the interpolation's noise can make it far too light.", "These masses can depend strongly on the U, and with the same U two codes differed by a quarter in one of our tests. Real carriers in such a crystal may hop as small polarons, which are left out.", "Coordinates of k are in the reciprocal axes of the conventional cell.", "The remaining notes are on the crystal's structure and ground state.", "In our tests on five chlorides and bromides, the gap in r²SCAN with a U was up to 1.5 eV too narrow. We have tested no fluoride, whose gap may be several eV too narrow.", "r²SCAN+U can choose the wrong magnetic order, or give one to a crystal that really has none."], "caution": "Some of these results are doubtful; see the notes after them.", "structure": {"cell": {"a": 6.82, "b": 6.876, "c": 6.368}, "sites": [["Ca", "2a", 0, 0, 0], ["Mg", "4l", 0, 0.5, 0.2561], ["V", "2d", 0, 0, 0.5], ["F", "4i", 0, 0.322, 0], ["F", "4j", 0, 0.3083, 0.5], ["F", "8o", 0.2123, 0, 0.2656]], "relaxed_in": "r²SCAN+U (U = 1 eV on V)", "starting_structure": "a calculated one from the Alexandria database"}, "values": {"electron_mass_mₑ": 0.56, "electron_masses_by_direction_mₑ": {"along c": 0.55, "along a": 0.56, "along b": 0.57}, "electron_density_of_states_mass_mₑ": 0.35, "effective_density_of_conduction_states_at_300_K_per_cm3": 5.2e+18, "conduction_bottom_at": "Γ", "distance_to_the_next_conduction_band_of_its_spin_eV": 1.03, "distance_to_the_conduction_bottom_of_the_other_spin_eV": 0.21, "hole_mass_mₑ": "over 50", "hole_masses_by_direction_mₑ": {"along b": "over 50", "along a": "over 50", "along c": "over 50"}, "hole_density_of_states_mass_mₑ": 26, "effective_density_of_valence_states_at_300_K_per_cm3": 3.2e+21, "valence_top_at": "zone-boundary point k = (0, 0, 0.5)", "distance_to_the_next_valence_band_of_its_spin_eV": 0.09, "distance_to_the_valence_top_of_the_other_spin_eV": "over 3"}, "ground_state": {"method": "r²SCAN+U", "program": "dft", "energy_above_hull_meV_per_atom": 43, "magnetic_order": "ferromagnetic", "kind_of_order_is_decided_in_this_method": false}, "notes_on_the_results": {"notes": ["The valence band comes within 0.02 eV of its top at Γ too.", "Holes, whose edge lies at the zone-boundary point k = (0, 0, 0.5): 86 mₑ along b, 450 along a and 480 along c, with a harmonic mean of 190. Their band comes within 0.02 eV of that edge at Γ, where the gap counts as direct. Their density-of-states mass, that of one band with both spins which would hold as many carriers as all their valleys do, is 25.6 mₑ. At the edge's own wavevector, the next band of its spin lies 0.10 eV lower. Among the states within 0.1 eV of the edge, that vertical distance falls to about 0.09 eV. The other spin's edge lies about 4.81 eV lower.", "The remaining notes are on the crystal's structure and ground state.", "The magnetic order is undecided, since the lowest states are too close to rank with confidence.", "The gap depends on the order: in r²SCAN+U and on the same k-points, another state, with opposed spins and no net moment, has a gap that is 0.12 eV wider."], "on_the_method": {"known_error": "We have no test on magnets or on bands as narrow as its holes', whose masses depend strongly on the functional and the U, and whose real carriers often hop as small polarons."}}, "run_times": {"this_property": ["r²SCAN+U single point with band energies, 5 runs (12 atoms, 256 k-points, spin-polarised): from 12 s (bands at 75 k-points) to 24 s (bands at 320 k-points) on 16 vCPUs (AMD EPYC), summing to 75 s.", "BoltzTraP2, band interpolation and Boltzmann transport (12 atoms, 5 bands, 211 irreducible k-points): 5 s on 4 vCPUs (Intel Xeon).", "Together these used 20 vCPU-minutes."]}}